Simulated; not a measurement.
{"formula": "HfPd8Al2", "space_group": "Immm", "property": "optical response and colour of a metal", "method": {"name": "r²SCAN", "program": "dft", "known_error": "In our tests on 21 metals, its reflectance near 633 nm missed the measured one by 4 percentage points in the median, but by 19 to 28 in copper, TiN and AuAl₂, and in an earlier test by 38 in VN."}, "notes": ["The spectrum is that of independent particles, without local fields or spin–orbit coupling. The free electrons' damping isn't calculated, but taken as 0.1 eV. The transitions between bands are smeared by 0.1 eV, and their lifetimes, which would smooth peaks and dips, are left out.", "A reflectance is a flat surface's at normal incidence, and the colour is that of its mirror reflection in daylight. They and ε are means over polarisations. The film is free-standing and has that mean ε, and the sunlight is AM1.5G. The sphere is far smaller than the wavelength, and a value for a range is a mean over photon energy. The dip is the lowest clear local minimum from 390 to 750 nm, and its place is only rough.", "The lowest plasmon is taken as the first energy at which ε₁ rises through zero with an ε₂ under 2, or under 5 if that zero is sharp."], "structure": {"cell": {"a": 4.017, "b": 6.881, "c": 12.265}, "sites": [["Hf", "2a", 0, 0, 0], ["Pd", "4h", 0, 0.1994, 0.5], ["Pd", "4j", 0.5, 0, 0.1487], ["Pd", "8l", 0, 0.2803, 0.1647], ["Al", "4i", 0, 0, 0.3132]], "relaxed_in": "r²SCAN", "starting_structure": "a calculated one from the Alexandria database"}, "values": {"unscreened_plasma_energy_of_free_electrons_eV": 4.33, "least_unscreened_plasma_energy_over_polarisations_eV": 3.88, "polarisation_of_plasmon_and_onset": "along b", "lowest_plasmon_eV": null, "interband_onset_eV": null, "reflectance_percent": {"450 nm": 55, "550 nm": 52, "633 nm": 57, "650 nm": 57}, "permittivity_at_633_nm": {"ε1": -1.4, "ε2": 23}, "dip_in_reflectance": {"wavelength_nm": 530, "reflectance_percent": 51}, "interband_ε2": {"0.5 eV": 59, "0.75 eV": 36, "1 eV": 28, "1.25 eV": 21, "1.5 eV": 26, "2 eV": 22, "3 eV": 16, "5 eV": 6.7}, "plasmonic_quality_−ε1/ε2_at_633_nm": 0.06, "colour_CIELAB": {"L*": 78, "a*": 4, "b*": -1, "C*": 4}, "sunlight_absorbed_by_an_opaque_piece_percent": 42, "daylight_through_a_10_nm_film_percent": 23, "width_of_hyperbolic_range_eV": 0.0, "absorption_of_a_small_sphere_in_water_um2_per_um3": {"400 to 700 nm": 14, "700 to 1350 nm": 5.4}, "mean_interband_ε2_from_800_to_2500_nm": 31}, "ground_state": {"method": "r²SCAN", "program": "dft", "energy_above_hull_meV_per_atom": 55, "magnetic_order": "none"}, "notes_on_the_results": {"notes": ["The free electrons' plasma energy is 4.33 eV (4.3 along a, 4.8 along b and 3.9 along c). The plasmon is given for light polarised along b, where the crystal conducts best. That polarisation's ε₁ first rises through zero at 1.42 eV, but with an ε₂ of 17 that is too damped to count as a plasmon. That polarisation has no plasmon up to 24 eV.", "For light polarised along b, the ε₂ of the transitions between bands is already over 1 at 0.3 eV, the lowest energy that is looked at, so no onset is given.", "At 633 nm, depending on the polarisation, it reflects 56% along a, 57% along b and 58% along c, a contrast of 2 points.", "The absorption of a small sphere of it in water has no strong, clear peak between 0.5 and 5 eV, but rises to 76 μm² per μm³ by 5 eV. The sphere's plasmon needs ε₁ near −3.5 and a small ε₂.", "From 2.12 eV to 2.73 eV, ε₁ is negative for one polarisation and positive for another, and that is the widest of several such stretches. But to count as hyperbolic it has to be larger in size than ε₂ in both, and no such range is 0.05 eV wide. Within that stretch it comes nearest at 2.60 eV, where ε is 3.3 + 20i along a, −3.3 + 20i along b and −1.4 + 17i along c."]}, "run_times": {"this_property": ["r²SCAN single point with independent-particle optics (11 atoms, 432 k-points, 187 bands, k·p interpolation between the k-points): 7.5 min on 4 vCPUs (Intel Xeon)."]}}